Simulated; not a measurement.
{"step": "Ru(Me-amd)2(CO)2* → Ru(CH3NC(CH3)NCH2)(Me-amd)(CO)2* + H*", "covered_by": "Zn*, 25 in the cell, or 15.7 a nm²", "abbreviations": {"Me-amd": "N,N'-dimethylacetamidinate, C4H9N2"}, "face": "Ru(0001)", "about": "Part of a network of reactions for the thermal atomic layer deposition of Ru on itself. The slab was cut from the crystal at rev-vdW-DF2's lattice (a = 2.711, c = 4.276 Å), and is 6.4 Å thick, with its lowest 50% of atoms held. In rev-vdW-DF2's tests of this slab with Cl, CO and an adatom, a finer k-mesh than the energies' moved an energy of adsorption by up to 0.01 eV (0.5%), a wider cell (where the site was the same) by 0.01 eV (0.6%), and more held layers by 0.07 eV (3.3%), where the percentages are of those energies' mean size.", "method": "Plane-wave PAW DFT in our DFT code. rev-vdW-DF2 made the structures and vibrations, from starts that learned potentials proposed, and r²SCAN+rVV10, optB88-vdW and RPBE are single points on those structures. optB88-vdW is close kin to rev-vdW-DF2, so their agreement shows little. RPBE has no dispersion, so it binds large fragments too weakly, to the slab and to each other. A star marks what is adsorbed. Energies are electronic, with no zero-point energy unless they say so. PET-MAD ran with D3 dispersion. The slab is Ru100, with its lowest 50 atoms held, in a cell of 1.59 nm² by 30 Å, with a dipole correction. Its k-mesh is 2×2 shifted for structures and 3×3 shifted for energies, which are extrapolated from a Gaussian smearing of 0.2 eV. Each energy had a search for lower electronic states. rev-vdW-DF2's also tested for a magnet, and the other methods have spin only where it found one. In a bond or a structure the slab's atoms are marked (s) and the layer's (l), and z is from the slab's highest atom under the layer alone. Atoms count as bonded within 1.22 times the sum of their covalent radii plus 0.1 Å, and hollows of different stacking aren't told apart. Wavenumbers are with the slab held still, so by the reduced mass the stretch of a bond to one of its atoms is too low, by up to about half where that atom is much the lighter. The layer is held still too, so the stretch of a heavy atom's bond to one of its light atoms can be several times too low. The layer serves as the surface. Its atoms stay near their places in the lowest arrangement found in which all touch the slab, and none of the slab's moves by over about 1.8 Å. Each energy is taken against that layer alone. Whatever the equation names is added to the whole layer. Whether such a layer would form, or last at a process's temperature, isn't tested here. Each reactant and product is at its lowest found, in a cell of its own with the whole layer. But Ru(Me-amd)2(CO)2* was sought by landing the free molecule, so a lower form may lie behind a barrier. A path may pass through such a form, and the values still count from the given one.", "the_layer_alone_in_rev-vdW-DF2": {"copies_by_their_bonds": {"Zn to 3 Ru": 25}, "contacts_of_bonding_length_between_copies": {"Zn–Zn": 75}}, "search": "The learned potential PET-MAD began 18 scans and 40 guesses with the bonds half made, and refined the lowest. DFT tried 3 of its lowest paths, and a lower one may exist. Moves between sites are taken to be faster than the step.", "known_errors": ["Against 15 barriers of small molecules on Ru, Rh, Ir and NiAl, derived from measurements (three are those of functionals that match molecular beams, one of them RPBE), the mean absolute error was 0.41 eV (46% of the mean size) in rev-vdW-DF2, 0.50 (55%) in r²SCAN+rVV10, 0.35 (39%) in optB88-vdW and 0.16 (18%) in RPBE. On average rev-vdW-DF2 put the 7 from the gas 0.56 eV (77%) too low, the 5 splittings on the surface 0.29 eV (31%) too low and the 3 recombinations 0.28 eV (22%) too high. In rev-vdW-DF2, 29 differences between them of over 0.2 eV (0.87 on average) were 58% off, and 86% had the right sign. So rev-vdW-DF2 missed our pass mark (0.2 eV and 25%, with differences under 50% off and 85% right in sign). RPBE met it. Trends between faces are barely tested. No measured case had a halogen, a precursor or a large ligand, or was on Mo or a silicide.", "In all 26 whole reactions that were checked against tabulated enthalpies (of metal halides, carbonyls and RuO₄), all four methods put the way from the gaseous precursor to the film too far uphill, by a mean 1.6 to 1.9 eV a molecule (47% to 57% of the mean size). Their spread doesn't show this error, and how it's shared among the steps is unknown.", "That check is of clean faces. Among spectators only two values were checked, water's binding among O on Ru and CO's barrier to burning among O on Rh (with 0.44 of a layer, against the measured 0.5), and the mean absolute error was 0.18 eV (20% of the mean size) in rev-vdW-DF2, 0.33 (37%) in r²SCAN+rVV10, 0.18 (21%) in optB88-vdW and 0.27 (30%) in RPBE. These are too few for a pass.", "A lower arrangement may exist. A fragment that is no step's reactant has seldom had such a start.", "Of 161 random states and tops on covered faces, a search twice as long from another seed found one lower by over 0.1 eV for 29 (18%), by 1.12 eV at most, and only a higher one for 25. It found one for 1 of the 2 that had none.", "In 14 random cases with no spin in the narrower cells, VASP's r²SCAN+rVV10 gave the saddles' heights over their two ends within 0.008 eV of this program's on average (1.0% of their mean size), and 0.04 eV at worst."], "outcome": "The top is a saddle that was converged on DFT's forces, with a negative curvature along its mode. DFT relaxations from its two sides gave the structures before and after it. Those could stop at 0.05 eV/Å, so either may be a shelf and no true minimum.", "top_above_the_reactants_eV": {"covered": {"rev-vdW-DF2": 1.3, "r²SCAN+rVV10": 1.28, "optB88-vdW": 1.35, "RPBE": 1.44, "range": "0.16 eV, 12% of their mean size (0.07 eV without RPBE)"}, "clean": {"rev-vdW-DF2": 0.41, "r²SCAN+rVV10": 0.45, "optB88-vdW": 0.49, "RPBE": 0.46}}, "top_above_the_free_molecule_eV": {"covered": {"rev-vdW-DF2": 0.71, "r²SCAN+rVV10": 0.51, "optB88-vdW": 0.56, "RPBE": 1.79, "range": "1.28 eV, 143% of their mean size (0.20 eV without RPBE)", "signs": "agree"}, "clean": {"rev-vdW-DF2": -4.31, "r²SCAN+rVV10": -5.08, "optB88-vdW": -4.12, "RPBE": -0.32}}, "rise_of_the_top_from_the_clean_face_eV": {"rev-vdW-DF2": 5.02, "r²SCAN+rVV10": 5.59, "optB88-vdW": 4.68, "RPBE": 2.12, "range": "3.47 eV, 80% of their mean size (0.91 eV without RPBE)", "signs": "agree"}, "rates": {"about": "By transition-state theory, at kT/h over the highest in free energy of the top and the two sides, with no tunnelling, diffusion or count of equivalent paths. Where two fragments meet, a constant is per site, and is to be multiplied by both coverages. The adsorbate's atoms vibrate harmonically on a rigid slab, with imaginary modes and those under 50 cm⁻¹ raised to that, which understates the entropy of what is loosely bound. They leave out the layer's own vibrations and the entropy of its arrangements. The products apart have no energy here, so no rise to them is counted.", "°C": [200, 300, 400], "forward": {"rev-vdW-DF2_zero_point_change_to_the_top_eV": -0.19, "rev-vdW-DF2_prefactor_over_the_top_at_300_°C_per_s": "1.0e+12", "log10_rate_constant_per_s": {"rev-vdW-DF2": [0.2, 2.3, 3.8], "r²SCAN+rVV10": [0.4, 2.5, 3.9], "optB88-vdW": [-0.4, 1.8, 3.4], "RPBE": [-1.3, 1.1, 2.8], "range": [1.7, 1.4, 1.1], "range_without_RPBE": [0.8, 0.7, 0.5]}}, "from_the_gas": {"about": "Of an ideal gas that is trapped at every collision, and then either leaves or takes this step, on 15 sites a nm².", "collisions_per_site_and_s_at_10_Pa": [4500.0, 4100.0, 3700.0], "log10_chance_per_collision": {"rev-vdW-DF2": [-13.0, -11.8, -10.9], "r²SCAN+rVV10": [-10.8, -10.0, -9.3], "optB88-vdW": [-11.4, -10.5, -9.8], "RPBE": [-24.5, -21.3, -19.0], "range": [13.7, 11.3, 9.7], "range_without_RPBE": [2.2, 1.8, 1.6]}}}, "in_rev-vdW-DF2": {"apart": {"Ru(Me-amd)2(CO)2*": "no bond to the slab"}, "along_the_path": {"before": {"eV_against_the_top_on_the_structures_mesh": -1.29, "parting_C2–H3_Å": 1.11, "bonded": "no bond to the slab"}, "top": {"eV_against_the_top_on_the_structures_mesh": 0.0, "parting_C2–H3_Å": 2.23, "bonded": "H to 2 Zn"}, "after": {"eV_against_the_top_on_the_structures_mesh": -0.27, "parting_C2–H3_Å": 3.14, "bonded": "C to 1 Zn; H to 2 Zn"}}, "at_the_top": {"bonds_to_the_slab_Å": {"H3–Zn(l)": [1.82, 1.9]}, "own_bonds_Å": {"Ru1–N6": 2.15, "C2–N6": 1.31, "N6–C7": 1.38, "C7–C8": 1.49, "Ru1–N12": 2.12, "C7–N12": 1.31, "N12–C13": 1.44, "Ru1–N21": 2.14, "C17–N21": 1.44, "N21–C22": 1.34, "C22–C23": 1.5, "Ru1–N27": 2.06, "C22–N27": 1.33, "N27–C28": 1.44, "Ru1–C32": 1.86, "C32–O33": 1.16, "Ru1–C34": 1.88, "C34–O35": 1.16}, "bader_charge_e": -0.0, "bader_charges_e": {"Ru1": 1.2, "C2": 0.53, "N6": -1.19, "C7": 0.97, "C8": 0.01, "N12": -1.11, "C13": 0.37, "C17": 0.38, "N21": -1.12, "C22": 1.02, "C23": 0.01, "N27": -1.14, "C28": 0.37, "C32": 0.93, "O33": -1.12, "C34": 0.93, "O35": -1.13}, "work_function_eV": {"the_layer_alone": 4.74, "with_it": 3.56}, "wavenumbers_cm-1": "298i 18 19 27 30 38 44 66 67 74 75 80 81 85 90 93 99 105 124 138 159 185 207 215 228 243 267 280 316 321 347 361 385 470 487 508 520 530 554 555 563 573 578 592 603 619 661 784 789 809 930 931 933 1002 1008 1064 1087 1088 1092 1110 1113 1121 1138 1149 1212 1284 1350 1358 1380 1386 1396 1405 1413 1415 1420 1422 1428 1429 1433 1443 1446 1447 1495 1502 1555 1587 1955 2010 2863 2897 2922 2928 2945 2949 2953 2967 2982 2986 2994 3004 3006 3014 3054 3056 3120", "structure_Å": "Ru1 0.00 0.00 7.29; C2 -1.44 -2.05 5.21; H3 -0.40 -2.07 3.23; H4 -2.17 -1.31 4.89; H5 -1.62 -3.10 4.97; N6 -0.49 -1.67 6.03; C7 0.43 -2.51 6.64; C8 0.61 -3.94 6.24; H9 0.78 -4.01 5.15; H10 -0.31 -4.52 6.46; H11 1.45 -4.41 6.75; N12 1.03 -1.82 7.57; C13 2.11 -2.28 8.42; H14 2.29 -3.36 8.32; H15 3.03 -1.74 8.16; H16 1.88 -2.05 9.47; C17 -2.50 -1.69 8.68; H18 -1.91 -2.07 9.52; H19 -3.52 -1.49 9.05; H20 -2.58 -2.50 7.93; N21 -1.89 -0.49 8.16; C22 -2.52 0.40 7.39; C23 -4.01 0.49 7.24; H24 -4.51 0.51 8.22; H25 -4.31 1.38 6.67; H26 -4.39 -0.40 6.70; N27 -1.63 1.15 6.76; C28 -1.82 2.36 6.00; H29 -2.87 2.50 5.70; H30 -1.49 3.25 6.58; H31 -1.22 2.33 5.08; C32 0.52 1.06 8.72; O33 0.86 1.69 9.64; C34 1.39 0.74 6.26; O35 2.23 1.25 5.65; Zn(l) -1.63 -1.22 2.18; Zn(l) -0.24 -3.64 2.18"}}, "notes": ["Ru(Me-amd)2(CO)2* is bound differently on the clean face (Ru to 2 Ru; N to 1 Ru (×3); H to 1 Ru; N to 2 Ru; C to 1 Ru), so the two faces' values are of unlike states.", "Ru(Me-amd)2(CO)2* is taken as it lands from the gas, with no full bond from its Ru to the slab. A form with one may be much lower, and may be the one in which it lands on another face.", "The two faces' tops are bound in unlike ways, so their difference includes a change of path.", "In RPBE the reactant lies above the free molecule at this structure, so barriers and rates from that state mean little there."], "run_times": ["a search for a fragment's layers with the learned potential PET-MAD (129 atoms): 1,921 s on 16 vCPUs (Intel Xeon).", "anneals by molecular dynamics, and relaxations with a learned potential, and not DFT (125 atoms): 133 s on one shared H100.", "relaxations with a learned potential, and not DFT (125 atoms): 1 s on one shared H100.", "rev-vdW-DF2 relaxation of a slab in our DFT code, 2 runs (125 atoms): 103 to 199 s each on 16 vCPUs (AMD EPYC, Intel Xeon).", "rev-vdW-DF2 single point on a slab in our DFT code, with a search for lower electronic states, 2 runs (125 atoms): 157 to 946 s each on 16 vCPUs (AMD EPYC, Intel Xeon).", "a search for a fragment's poses with the learned potential PET-MAD (160 atoms): 1,438 s on 16 vCPUs (Intel Xeon).", "a search for a step's saddles with the learned potential PET-MAD (160 atoms): 2,806 s on 16 vCPUs (Intel Xeon).", "rev-vdW-DF2 search for a saddle and its ends in our DFT code, with the learned potential PET-MAD choosing the steps (160 atoms): 12,080 s on 16 vCPUs (AMD EPYC).", "a run of our DFT code that needed more memory, 2 runs (125 to 160 atoms): 373 to 598 s each on 16 vCPUs (Intel Xeon).", "rev-vdW-DF2 single point on a slab in our DFT code, with a search for lower electronic states, 2 runs (125 to 160 atoms): 466 to 626 s each on 32 vCPUs (AMD EPYC).", "r²SCAN+rVV10 single point on a slab in our DFT code, with a search for lower electronic states, 2 runs (125 to 160 atoms): 500 to 556 s each on 16 vCPUs (AMD EPYC).", "optB88-vdW single point on a slab in our DFT code, with a search for lower electronic states, 2 runs (125 to 160 atoms): 170 to 392 s each on 16 vCPUs (Intel Xeon).", "RPBE single point on a slab in our DFT code, with a search for lower electronic states, 2 runs (125 to 160 atoms): 165 to 166 s each on 16 vCPUs (AMD EPYC, Intel Xeon).", "rev-vdW-DF2 force constants of an adsorbate by finite differences in our DFT code, 6 runs (160 atoms): 1,642 to 3,293 s each on 16 vCPUs (AMD EPYC, Intel Xeon)."]}